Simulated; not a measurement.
{"film": "hydrogenated amorphous silicon carbonitride (SiCN:H) with 39% H", "guest": "Na", "charge": "+1", "method": "Plane-wave PAW DFT in our DFT code, at Γ, in fixed periodic cells with one added atom of the guest. Many starts were proposed by a learned potential, and r²SCAN found every structure here, with a cutoff of 330 eV, coarse grids and a held total spin. Energies are single points at those structures, with a free spin and the program's search for lower electronic states, in r²SCAN, r²SCAN+rVV10 and PBEsol at 570 eV, and in HSE06 and DD-PBE0 at 510 eV. (The cutoffs are smooth, and the program's warnings quote their upper ends, 10% higher.) Another method may prefer another site, spin or path than r²SCAN's. DD-PBE0 is PBE0 with 1/ε∞ of exact exchange, here 0.3. A full shell with a wide gap was tested for a magnetic state only in r²SCAN. There is no spin–orbit coupling, and no thermal or zero-point term. A cell's highest filled and lowest empty Kohn–Sham levels are given where they lie at the guest, shifted for its images, which can put them outside the gap.", "cells": "The film is modelled by 5 periodic cells, with no surface, which were chosen from 12 for a low energy and a wide gap. Each was built from chosen groups, with no dangling bond, by Wooten, Winer and Weaire's bond switching on our own rough springs, at a chosen 1.9 g/cm³, so its chemistry is assumed, and a deposited film has more defects. The learned potential PET-MAD-S 1.6 then relaxed each, with or without a brief anneal, and kept whichever of 50 or more local disturbances lowered it, and r²SCAN+rVV10 relaxed it to zero stress. This record uses 4 of them.", "check_against_measurements": "This film and charge haven't been checked. In the method's main check, which it missed, singly charged ions' barriers in SiO₂ and As₂Se₃ were about a quarter too low. Six looser comparisons were from 56% too low to 31% too high, and four disputed or doubtful measurements were missed by factors of 2 to 9.", "known_errors": "Cells' barriers scatter by a median 21% of their mean. A missed chain leaves a barrier too high, and a missed site too low. Searched twice as hard from another seed, 11 barriers under 2.8 eV moved by a mean of 7% (37% at worst). Higher ones are usually too high: 11 moved by a mean of 12% (39% at worst), mostly downwards. The RPA, at r²SCAN's structures, differed from 113 full shells' barriers by a mean of 4%, and VASP's r²SCAN from 14 barriers by 1%. In cells four times as large, 9 barriers at charge +1 moved by a mean of 1.4%, and 3 other saddles weren't found again. Real films have rarer and deeper traps, and other defects, than a few small cells do.", "film_alone": {"atoms_in_a_cell": {"Si": 36, "N": 22, "C": 28, "H": 54}, "density_g_per_cm3": 1.89, "r²SCAN_permittivity_at_Γ_as_a_median_of_three_cells": {"static": 4.92, "optical": 3.31}, "gap_at_Γ_eV": {"r²SCAN": 4.04, "r²SCAN+rVV10": 3.95, "PBEsol": 3.52, "HSE06": 4.76, "DD-PBE0": 5.89}}, "definitions": "A cell's barrier is the highest top on the lowest chain of hops found that takes the guest from its lowest site to a site at least 10 Å away, and counts from the lowest site. The search, in r²SCAN, pulled the guest from the low sites in many directions, ran elastic bands between some of them, converged the saddles that mattered, and relaxed to both sides of each. The other methods were run only at the first site and r²SCAN's one or two highest tops, so they can miss their own highest. It's that atom's own barrier, with no field and no other defect. The charge is the whole cell's, and the barrier has no correction for its images. The film's strain energy is that of its atoms as they stand, with the guest taken away, over the untouched film. Its lasting change compares the last site with the first, each emptied and relaxed. Two of the film's atoms count as bonded up to 0.33 Å over their covalent radii's sum, unless both are Si, Ge, B or P and they share two or more N, O or C neighbours. A bond is listed as broken or made only if their distance also changes by over 0.5 Å, and a metal's contacts with metals, Si or Ge aren't listed.", "this_charge's_mean_energy_over_the_stablest_at_mid-gap_eV": {"r²SCAN": 0.0, "HSE06": 0.0}, "mean_barrier_eV": {"r²SCAN": 0.85, "r²SCAN+rVV10": 0.85, "PBEsol": 0.84, "HSE06": 0.86, "DD-PBE0": 0.87}, "methods_spread_percent_of_r²SCAN's": 4, "methods_agree_on_the_cells'_order": true, "rates": {"about": "log₁₀ of the rate a second of such a move, from each method's mean barrier, with an assumed prefactor of 10¹³ a second, no field, and the film and the charge unchanged. An error of 0.2 eV is 1.5 powers of ten at 400 °C.", "100 °C": {"r²SCAN": 1.5, "r²SCAN+rVV10": 1.5, "PBEsol": 1.7, "HSE06": 1.4, "DD-PBE0": 1.2, "r²SCAN's_slowest_and_fastest_cells": [-0.2, 3.2]}, "400 °C": {"r²SCAN": 6.6, "r²SCAN+rVV10": 6.6, "PBEsol": 6.7, "HSE06": 6.6, "DD-PBE0": 6.5, "r²SCAN's_slowest_and_fastest_cells": [5.7, 7.6]}}, "by_cell": {"cell 1": {"search": "93 pulls and 9 bands met 56 sites and 24 converged saddles, in 5,306 force calls, of which the last 3,904 gained little or nothing.", "barrier_eV": {"r²SCAN": 0.93, "r²SCAN+rVV10": 0.94, "PBEsol": 0.92, "HSE06": 0.92, "DD-PBE0": 0.91, "RPA on r²SCAN's orbitals, at Γ only, with a screening cutoff of 400 eV": 0.93}, "r²SCAN": {"lowest_site": {"film's_bonds_changed": "none", "neighbours_Å": "N 2.47, N 2.50, N 2.53", "guest's_Bader_charge_e": 0.89, "cell's_moment_μB": 0, "film's_strain_energy_eV": 0.41, "atoms_within_3.6_Å_of_the_guest_xyz": "N 1.97 -1.46 0.24; N -1.26 -2.14 -0.25; N 1.09 -0.46 -2.23; H -1.77 -0.41 1.88; H 0.58 2.19 1.31; H -2.03 1.82 -0.08; H 2.65 -0.72 0.42; H -1.87 -2.12 0.57; Si 1.87 -1.89 -1.46; H -1.64 0.65 -2.49; H -0.97 2.92 -0.97; C -1.64 2.86 -0.11; H 1.65 2.75 -1.18; Si -0.62 3.09 1.45; Si -2.27 -2.20 -1.70; Si -0.12 -0.89 -3.48"}, "highest_top": {"distance_from_the_lowest_site_Å": 6.7, "film's_bonds_changed_since_then": "none", "neighbours_Å": "H 2.18, H 2.35, H 2.41, N 2.42", "guest's_Bader_charge_e": 0.91, "cell's_moment_μB": 0, "film's_strain_energy_eV": 0.3, "atoms_within_3.6_Å_of_the_guest_xyz": "H 0.18 -1.50 1.57; H -0.71 0.90 -2.05; H 1.04 1.28 -1.77; N 0.23 -1.94 -1.43; C 0.32 0.81 -2.44; H -0.78 -1.97 -1.60; C 0.72 -2.45 1.54; H 2.86 0.86 0.32; H -2.75 -1.15 -0.62; Si 0.68 -0.99 -2.92; Si 0.53 -3.20 -0.22; H -0.42 -0.66 3.31"}, "hops": [{"top_eV": 0.66, "neighbours_at_the_top_Å": "H 2.28, H 2.38, N 2.40, H 2.47, H 2.53", "next_site_eV": 0.39, "neighbours_there_Å": "H 2.37, H 2.47, H 2.55, N 2.59, N 2.61", "guest_moves_Å": 2.9, "film's_largest_move_Å": 2.1}, {"top_eV": 0.86, "neighbours_at_the_top_Å": "H 1.99, H 2.23, H 2.29, N 2.38", "next_site_eV": 0.74, "neighbours_there_Å": "H 2.21, H 2.35, N 2.42, H 2.45, H 2.48", "guest_moves_Å": 3.2, "film's_largest_move_Å": 1.4}, {"top_eV": 0.92, "neighbours_at_the_top_Å": "H 2.13, H 2.19, H 2.43, H 2.44, Si 2.96", "next_site_eV": 0.82, "neighbours_there_Å": "H 2.26, H 2.32, H 2.37, N 2.46", "guest_moves_Å": 2.8, "film's_largest_move_Å": 1.1, "lesser_sites_passed": 1}, {"top_eV": 0.93, "neighbours_at_the_top_Å": "H 2.18, H 2.35, H 2.41, N 2.42", "next_site_eV": 0.09, "neighbours_there_Å": "H 2.24, H 2.30, N 2.31, H 2.36, N 2.43, N 2.59, Si 2.84", "guest_moves_Å": 3.4, "film's_largest_move_Å": 1.9}, {"top_eV": 0.21, "neighbours_at_the_top_Å": "H 2.24, H 2.30, N 2.33, N 2.43, H 2.49, N 2.65, Si 2.83", "next_site_eV": 0.09, "neighbours_there_Å": "H 2.24, H 2.30, N 2.31, H 2.36, N 2.43, N 2.59, Si 2.85", "guest_moves_Å": 0.0, "film's_largest_move_Å": 1.8}, {"top_eV": 0.87, "neighbours_at_the_top_Å": "H 2.17, H 2.18, H 2.23, N 2.36, H 2.41, H 2.54", "next_site_eV": 0.45, "neighbours_there_Å": "H 2.42, N 2.50, N 2.60", "guest_moves_Å": 4.9, "film's_largest_move_Å": 0.8, "lesser_sites_passed": 1}], "film's_bonds_changed_at_the_end": "none", "lasting_change_in_the_film_eV": 0.0}}, "cell 2": {"search": "93 pulls and 11 bands met 29 sites and 11 converged saddles, in 4,460 force calls, of which the last 3,536 gained little or nothing.", "barrier_eV": {"r²SCAN": 0.76, "r²SCAN+rVV10": 0.76, "PBEsol": 0.78, "HSE06": 0.78, "DD-PBE0": 0.8}, "r²SCAN": {"lowest_site": {"film's_bonds_changed": "none", "neighbours_Å": "H 2.25, H 2.37, N 2.39, H 2.45, N 2.60", "guest's_Bader_charge_e": 0.9, "cell's_moment_μB": 0, "film's_strain_energy_eV": 0.26, "atoms_within_3.6_Å_of_the_guest_xyz": "H -1.40 0.23 1.75; H -1.47 0.61 -1.76; N 1.28 1.92 -0.62; H 2.08 -0.93 0.90; N -0.52 2.24 1.22; C -2.28 1.08 -1.19; H -2.84 0.30 -0.66; H 2.23 1.69 -0.90; H 2.27 -0.43 -1.84; Si -1.74 2.50 -0.05; H -0.51 -0.39 -3.02; Si 1.15 2.75 0.97; H 3.22 0.14 0.07; H -0.91 2.25 2.15; C 3.06 -0.45 0.97; H 0.82 -0.07 3.25; Si -2.51 -0.38 2.49; Si 0.68 2.90 -1.97"}, "highest_top": {"distance_from_the_lowest_site_Å": 7.9, "film's_bonds_changed_since_then": "none", "neighbours_Å": "H 2.23, H 2.28, H 2.31", "guest's_Bader_charge_e": 0.92, "cell's_moment_μB": 0, "film's_strain_energy_eV": 0.2, "atoms_within_3.6_Å_of_the_guest_xyz": "H 0.28 0.76 -2.08; H 0.44 -0.24 2.23; H 0.92 1.74 1.21; C -0.24 1.74 -2.10; H -0.10 -2.68 -0.87; C 1.50 2.39 0.54; H -1.32 1.56 -2.04; H 2.35 1.83 0.15; H -0.71 -1.80 -2.32; H 2.24 -1.92 -0.82; Si 0.35 3.04 -0.86; C 0.76 -0.56 3.22; C -0.41 -2.77 -1.91; H -1.62 -2.22 2.06; N -1.52 2.35 2.03; H 1.72 -1.06 -2.81; H -2.00 1.60 2.52"}, "hops": [{"top_eV": 0.75, "neighbours_at_the_top_Å": "H 2.33, H 2.33", "next_site_eV": 0.33, "neighbours_there_Å": "H 2.29, H 2.45, N 2.48, H 2.50", "guest_moves_Å": 5.8, "film's_largest_move_Å": 0.8, "lesser_sites_passed": 1}, {"top_eV": 0.76, "neighbours_at_the_top_Å": "H 2.23, H 2.28, H 2.31", "next_site_eV": 0.0, "neighbours_there_Å": "H 2.25, H 2.37, N 2.39, H 2.45, N 2.60", "guest_moves_Å": 5.7, "film's_largest_move_Å": 0.8, "lesser_sites_passed": 3}], "film's_bonds_changed_at_the_end": "none", "lasting_change_in_the_film_eV": 0.0}}, "cell 3": {"search": "185 pulls and 5 bands met 52 sites and 31 converged saddles, in 7,544 force calls, of which the last 3,806 gained little or nothing.", "barrier_eV": {"r²SCAN": 0.72, "r²SCAN+rVV10": 0.72, "PBEsol": 0.69, "HSE06": 0.75, "DD-PBE0": 0.75}, "r²SCAN": {"lowest_site": {"film's_bonds_changed": "none", "neighbours_Å": "H 2.35, N 2.37, N 2.52", "guest's_Bader_charge_e": 0.9, "cell's_moment_μB": 0, "film's_strain_energy_eV": 0.38, "atoms_within_3.6_Å_of_the_guest_xyz": "H 1.63 1.36 1.03; N 1.76 -1.18 -1.05; N -1.12 -0.74 2.14; H -1.99 -0.43 1.70; H -0.04 2.72 -0.54; H 2.06 -0.60 1.81; N 1.84 1.33 -1.93; H -0.88 2.07 -1.97; Si 1.80 -0.24 -2.50; H -1.22 -2.78 0.63; C 2.17 2.24 0.68; C -0.58 2.98 -1.45; H -0.32 2.24 2.54; C 2.73 -1.40 1.49; H 1.47 3.04 0.51; Si -1.11 -2.50 2.09; Si 3.33 -1.03 -0.21"}, "highest_top": {"distance_from_the_lowest_site_Å": 5.2, "film's_bonds_changed_since_then": "none", "neighbours_Å": "H 2.25, H 2.29, N 2.29, H 2.48, H 2.50", "guest's_Bader_charge_e": 0.89, "cell's_moment_μB": 0, "film's_strain_energy_eV": 0.59, "atoms_within_3.6_Å_of_the_guest_xyz": "H 1.56 -1.43 0.76; H 0.69 -2.08 -0.67; N -1.64 1.40 0.79; C 1.67 -1.76 -0.28; H 1.17 1.68 1.40; H -1.51 -0.31 -1.97; H -1.09 2.25 0.91; H 1.71 0.12 2.08; H 1.28 -0.35 -2.39; H -1.10 -0.52 2.50; Si 2.46 -0.56 -1.51; C 1.97 1.17 1.93; H -0.23 1.59 2.58; C -2.57 -0.09 -1.78; H 0.15 1.90 -2.50; Si -2.70 1.52 -0.65; Si -2.08 0.60 2.32; N 2.93 1.01 -0.87; H -2.26 -2.08 1.03; H 2.27 -2.66 -0.21; N -2.50 -2.56 0.17"}, "hops": [{"top_eV": 0.47, "top_is": "a site with next to no barrier beside it", "neighbours_at_the_top_Å": "H 2.31, N 2.51, H 2.53", "next_site_eV": 0.36, "neighbours_there_Å": "H 2.32, N 2.42", "guest_moves_Å": 3.9, "film's_largest_move_Å": 1.2, "lesser_sites_passed": 1}, {"top_eV": 0.54, "neighbours_at_the_top_Å": "H 2.18, H 2.42, N 2.51, H 2.55", "next_site_eV": 0.36, "neighbours_there_Å": "H 2.32, N 2.42", "guest_moves_Å": 0.0, "film's_largest_move_Å": 1.8}, {"top_eV": 0.72, "neighbours_at_the_top_Å": "H 2.25, H 2.29, N 2.29, H 2.48, H 2.50", "next_site_eV": 0.34, "neighbours_there_Å": "H 2.14, H 2.31, H 2.34, N 2.63, N 2.72", "guest_moves_Å": 6.5, "film's_largest_move_Å": 1.9, "lesser_sites_passed": 4}, {"top_eV": 0.56, "neighbours_at_the_top_Å": "H 2.15, H 2.32, H 2.35, N 2.64, N 2.71", "next_site_eV": 0.34, "neighbours_there_Å": "H 2.15, H 2.31, H 2.34, N 2.63, N 2.71", "guest_moves_Å": 0.0, "film's_largest_move_Å": 1.8}, {"top_eV": 0.54, "neighbours_at_the_top_Å": "H 1.97, H 2.08, N 2.40, N 2.86", "next_site_eV": 0.0, "neighbours_there_Å": "H 2.36, N 2.36, N 2.52", "guest_moves_Å": 4.3, "film's_largest_move_Å": 1.0}], "film's_bonds_changed_at_the_end": "none", "lasting_change_in_the_film_eV": 0.0}}, "cell 4": {"search": "98 pulls and 6 bands met 41 sites and 15 converged saddles, in 5,040 force calls, of which the last 3,516 gained little or nothing.", "barrier_eV": {"r²SCAN": 0.98, "r²SCAN+rVV10": 0.98, "PBEsol": 0.97, "HSE06": 0.99, "DD-PBE0": 1.01}, "r²SCAN": {"lowest_site": {"film's_bonds_changed": "none", "neighbours_Å": "N 2.40, N 2.68, N 2.70, N 2.93", "guest's_Bader_charge_e": 0.9, "cell's_moment_μB": 0, "film's_strain_energy_eV": 0.34, "atoms_within_3.6_Å_of_the_guest_xyz": "N -2.35 -0.40 -0.22; N -0.94 -2.36 0.87; H 0.05 1.88 1.91; H 2.03 -1.75 0.22; N -0.64 2.01 -1.68; H 1.79 -1.17 1.85; N 0.17 -0.50 2.88; H -1.61 2.48 1.06; H -0.40 -3.10 0.42; H 0.14 2.66 -1.69; Si -2.97 0.69 0.94; Si -0.60 1.05 2.99; H -1.36 -1.32 -2.63; C 2.43 -1.79 1.24; Si -2.48 -2.13 0.09; N -2.40 2.24 0.48; Si -0.46 -2.13 2.53; H 1.59 0.15 -2.96; H 2.47 -1.63 -1.64; Si -0.69 1.07 -3.16; H 1.09 -0.48 3.29; C -1.81 -0.39 -2.98; Si -3.08 0.10 -1.74"}, "highest_top": {"distance_from_the_lowest_site_Å": 3.3, "film's_bonds_changed_since_then": "none", "neighbours_Å": "H 2.51", "guest's_Bader_charge_e": 0.93, "cell's_moment_μB": 0, "film's_strain_energy_eV": 0.42, "atoms_within_3.6_Å_of_the_guest_xyz": "H 1.02 2.28 -0.18; H 0.10 2.25 1.35; H -0.69 -1.93 -1.66; H -0.70 -0.41 -2.61; H 1.08 -0.77 2.53; H -2.76 -0.75 0.39; H 2.15 -0.46 -1.88; N -2.90 -0.08 -0.37; C 0.95 2.72 0.82; C -1.23 -1.35 -2.41; N 2.84 -0.84 -1.23; H 2.20 1.92 -1.67; N 3.21 0.76 1.10"}, "hops": [{"top_eV": 0.91, "neighbours_at_the_top_Å": "H 2.35, H 2.42, H 2.44, Si 3.16", "next_site_eV": 0.49, "neighbours_there_Å": "N 2.35, H 2.36, N 2.61, N 2.63", "guest_moves_Å": 3.8, "film's_largest_move_Å": 1.1, "lesser_sites_passed": 1}, {"top_eV": 0.98, "neighbours_at_the_top_Å": "H 2.51", "next_site_eV": -0.01, "neighbours_there_Å": "H 2.46, N 2.49, N 2.52, N 2.79", "guest_moves_Å": 9.1, "film's_largest_move_Å": 1.7, "lesser_sites_passed": 2}, {"top_eV": 0.96, "neighbours_at_the_top_Å": "H 1.96, H 2.22, N 2.23, N 2.72, Si 2.95, N 2.96", "next_site_eV": 0.8, "neighbours_there_Å": "H 2.11, H 2.23, N 2.29, N 2.46, H 2.47", "guest_moves_Å": 3.2, "film's_largest_move_Å": 1.1}], "film's_bonds_changed_at_the_end": "none", "lasting_change_in_the_film_eV": 0.0}}}, "run_times": ["further relaxations at one charge, in r²SCAN at the searches' cutoff, in our DFT code, 4 runs (141 atoms): 408 to 1,102 s each on 8 vCPUs (AMD EPYC, Intel Xeon).", "a stretch of the search for hops, in r²SCAN at the searches' cutoff, in our DFT code, 7 runs (141 atoms): 524 to 7,335 s each on 8 vCPUs (AMD EPYC).", "bands that could complete a lower chain, in r²SCAN at the searches' cutoff, in our DFT code (141 atoms): 31 s on one H100.", "single points in r²SCAN, with the search for lower states, in our DFT code, 11 runs (140 to 141 atoms): 107 to 286 s each on 8 vCPUs (AMD EPYC, Intel Xeon).", "single points in r²SCAN, then r²SCAN+rVV10, then PBEsol, with the search for lower states, in our DFT code, 12 runs (141 atoms): 68 to 106 s each on 8 vCPUs (AMD EPYC, Intel Xeon).", "single points in HSE06, then DD-PBE0, with the search for lower states, in our DFT code, 12 runs (141 atoms): 14 to 25 s each on one H200.", "relaxations of the film with the guest taken out, in r²SCAN at the searches' cutoff, in our DFT code, 4 runs (140 atoms): 134 to 363 s each on 4 vCPUs (AMD EPYC).", "single point with r²SCAN, then the RPA, in our DFT code, 3 runs (141 atoms): 39 to 42 s each on one H200."]}